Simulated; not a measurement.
{"material": "amorphous SiO₂/largely crystalline HfO₂ with an oxide layer of 75% Pr and 25% Gd", "family": "dipole layers between amorphous silica and largely crystalline hafnia", "design": {"dopant": "Pr", "codopant": "Gd", "share": 25}, "added_cations_1e14_per_cm2": {"Gd": 1.81, "Pr": 5.44}, "method": "Learned potentials made this structure. NEP89 quenched the two films, and PET-MAD relaxed them, and then, with every mass set to 25 u, melted the middle of the stack at 5000 K, held it at 3200 K for 4.5 ps, cooled it to 1400 K in 9 ps and then to 100 K, and relaxed it. r²SCAN in VASP at 420 eV (PAW, Γ point, dipole correction) then relaxed it for up to 12 steps, towards 0.12 eV/Å. Atoms tagged 0 stayed where the potentials put them, and those tagged 2 moved as one body. A threshold shift is the vacuum step of a blank, which is the same stack with a layer of HfO₂, less this stack's. The learned potential is poor for open 4f shells, so it melted Y in place of Gd, and only the DFT relaxation tells the two apart. There Gd is trivalent, with its 4f electrons held in the core, so their levels are left out of the gap. The learned potential is poor for open 4f shells, so it melted La in place of Pr, and only the DFT relaxation tells the two apart. There Pr is trivalent, with its 4f electrons held in the core, so their levels are left out of the gap. Our DFT code has no PAW file of Eu, Gd or Yb with 4f in the core, so VASP calculated these cells. The undoped ones are our DFT code's.", "check_against_measurements": "This method missed its check: for six elements, differences between mean shifts were 0.32 V off, where 0.25 was allowed and predicting no change gives 0.44. That supports a large change's direction, and not its size. The other quantities are unchecked. Measured with Gd alone, in other stacks: about −0.35 V from a cap of unknown dose, though +0.11 V without the gate's silicon overlayer (Caraveo-Frescas et al., Applied Physics Letters, 2012). No measured shift was compared for Pr.", "limits": "There is no silicon channel, gate metal or fixed charge, and the layer was put at the interface by hand. The potentials have no explicit long-range electrostatics. PET-MAD's energies favour large dipoles more than r²SCAN's do, so it probably exaggerates differences between layers. The slab's free faces can set its gap. The melt's height is fixed by an assumed volume for each oxide, which the added thickness mostly repeats.", "note": "This is one small glass. Its step scatters from glass to glass by 0.6 to 1.2 V, depending on the layer, so only the mean of many is a prediction. A state's shares are of its weight inside VASP's PAW spheres, and another division would give other shares.", "caution": "Some of these results are doubtful; see the notes after them.", "zero_of_the_shifts": "The blank only adds HfO₂ to HfO₂, which should shift nothing, yet its vacuum step lies 0.26 ± 0.05 V from that of the stack with no layer, for an unknown cause. So the zero of these shifts is unsure by about that much, and those from the blank were mostly more negative than the measured ones.", "threshold_shift_of_all_cells_V": {"mean": -0.551, "standard_error": 0.065, "cells": 128, "mean_from_the_stack_with_no_layer": -0.287}, "r2SCAN": {"vacuum_step_hafnia_less_silica_eV": -1.806, "slab_gap_eV": 3.87, "highest_filled_state_shares": {"O": 0.99, "Si": 0.01, "Hf": 0.0, "Pr": 0.01, "Gd": 0.0}, "lowest_empty_state_shares": {"O": 0.15, "Si": 0.0, "Hf": 0.78, "Pr": 0.06, "Gd": 0.01}, "threshold_shift_V": 0.129, "largest_force_left_eV_per_angstrom": 0.338, "dopants": {"Gd": {"effective_coordination_number": 5.78, "oxygen_bond_angstrom": 2.325, "share_of_its_oxygens_on_Si": 0.42, "share_of_its_oxygens_on_Hf": 0.58}, "Pr": {"effective_coordination_number": 5.51, "oxygen_bond_angstrom": 2.447, "share_of_its_oxygens_on_Si": 0.37, "share_of_its_oxygens_on_Hf": 0.7}}, "Si_O_Si_bridges": 42, "oxygens_on_one_Si": 12, "O_O_bonds": 0}, "structure_from_the_learned_potentials": {"cell_angstrom": [10.5, 10.5, 30.0], "elements": "O O O O Si O O Si Si Si O O Si O O O O Si Si O O O O O Si Si O Si O O O O O Si Si Si O Si Si Si Si O O O O O O Si O O O O O O O O O O Si Si Si O O Si O O Si O O O Si O O O Hf O O Hf O O O Hf O O Hf O Hf Hf O O O O Hf Hf Hf O O O Hf Hf O O O O O O O Hf Hf Hf Hf O O Hf Hf O O O O Hf O O Hf Hf O Hf O Hf O O O Hf O O O O O O Hf O O O O O Pr O O Gd Pr O O O O O Gd Pr Pr O Pr O Pr O O O", "tags": "01001011111001110110111010011010100000000111001001101010000100000110111021211212122221222112111221122222221111111222111112112112121212122222121111111111111111111111", "positions_angstrom": [[6.782, 2.084, 7.73], [0.257, 7.475, 13.148], [2.41, 1.189, 8.527], [6.141, 0.869, 5.49], [6.725, 0.351, 14.176], [6.708, 7.78, 6.758], [6.854, 7.069, 10.593], [0.077, 1.927, 11.182], [10.413, 4.97, 10.047], [9.358, 8.108, 12.594], [3.168, 4.24, 12.486], [4.824, 8.987, 5.611], [7.979, 6.825, 7.176], [5.026, 2.326, 12.246], [4.497, 6.23, 10.076], [1.023, 5.759, 10.876], [10.348, 5.186, 8.412], [2.533, 0.426, 9.982], [8.379, 7.022, 10.058], [9.706, 1.882, 8.132], [1.523, 1.236, 10.948], [9.302, 9.706, 12.822], [8.903, 5.528, 10.392], [5.014, 4.557, 7.927], [5.294, 0.942, 11.454], [10.426, 5.354, 6.796], [1.465, 5.712, 6.344], [4.265, 4.441, 15.703], [2.123, 9.395, 9.593], [2.702, 5.34, 8.622], [10.468, 3.404, 10.574], [10.083, 3.88, 6.24], [3.416, 3.09, 15.456], [9.359, 0.531, 8.966], [7.016, 2.098, 6.117], [4.957, 0.007, 6.218], [5.346, 5.989, 5.668], [6.513, 0.741, 8.587], [1.21, 9.049, 8.25], [5.143, 7.518, 6.278], [9.977, 2.309, 6.586], [9.21, 8.045, 10.985], [2.07, 1.147, 16.806], [3.451, 5.23, 16.986], [9.336, 6.486, 6.301], [7.905, 10.429, 8.605], [3.899, 0.32, 10.884], [2.366, 6.455, 7.495], [0.948, 1.643, 6.251], [6.05, 0.116, 12.674], [6.199, 1.089, 10.134], [7.331, 5.355, 7.366], [8.255, 0.996, 14.257], [8.602, 1.874, 5.777], [4.166, 3.592, 10.168], [1.222, 7.476, 8.04], [6.362, 3.542, 5.717], [3.753, 7.246, 7.141], [2.174, 0.802, 6.931], [5.569, 6.401, 11.285], [5.979, 4.816, 6.646], [10.334, 9.829, 8.525], [5.356, 10.391, 7.816], [4.13, 4.898, 9.243], [1.809, 9.721, 6.903], [4.864, 7.309, 12.401], [4.498, 3.781, 11.773], [3.577, 0.885, 6.11], [9.46, 0.96, 10.503], [5.751, 4.865, 11.855], [9.724, 0.502, 13.647], [8.545, 7.534, 8.496], [7.571, 5.746, 22.684], [0.346, 1.273, 18.871], [2.319, 6.865, 22.98], [1.986, 4.257, 20.834], [9.468, 6.982, 20.828], [9.321, 1.613, 22.982], [7.068, 10.036, 19.684], [7.569, 8.272, 22.492], [7.732, 7.692, 18.575], [4.069, 4.281, 24.08], [4.061, 3.024, 22.497], [5.819, 8.237, 24.443], [2.319, 1.616, 22.982], [4.304, 5.367, 19.766], [5.821, 6.863, 22.975], [4.068, 9.53, 24.078], [2.322, 5.431, 24.51], [9.501, 4.331, 20.574], [3.713, 8.563, 15.289], [0.566, 8.271, 22.494], [7.834, 8.296, 20.417], [2.71, 0.556, 18.74], [0.592, 5.601, 20.333], [5.822, 5.429, 24.504], [0.567, 3.022, 22.499], [1.244, 9.517, 18.047], [3.829, 3.468, 20.363], [5.82, 1.614, 22.98], [9.32, 2.986, 24.452], [2.317, 8.238, 24.45], [5.819, 0.178, 24.507], [2.32, 0.18, 24.508], [4.069, 0.499, 22.688], [7.569, 3.021, 22.496], [2.13, 6.991, 20.874], [9.876, 6.295, 14.713], [7.589, 3.498, 20.291], [8.702, 0.619, 19.266], [4.04, 7.525, 20.271], [4.31, 0.072, 17.673], [2.855, 9.328, 20.015], [0.569, 9.527, 24.079], [7.57, 9.526, 24.077], [9.32, 0.176, 24.508], [5.947, 7.358, 20.848], [5.967, 1.462, 15.094], [6.244, 6.908, 16.568], [0.113, 0.486, 16.76], [9.615, 9.501, 20.162], [7.57, 0.497, 22.69], [0.91, 8.614, 19.931], [5.399, 5.694, 17.948], [9.319, 8.235, 24.446], [0.555, 2.724, 20.278], [5.675, 4.155, 16.539], [7.571, 4.28, 24.077], [7.029, 4.956, 18.981], [9.319, 5.429, 24.506], [10.213, 2.394, 16.387], [0.57, 4.278, 24.083], [2.322, 1.646, 20.79], [5.818, 2.989, 24.448], [6.52, 9.454, 14.967], [0.57, 0.495, 22.689], [0.572, 5.744, 22.69], [2.318, 2.988, 24.454], [9.322, 6.863, 22.977], [4.061, 8.274, 22.494], [9.211, 1.827, 20.871], [4.069, 5.748, 22.689], [7.91, 2.417, 18.642], [0.699, 6.969, 18.789], [6.279, 9.147, 17.425], [5.741, 2.701, 20.634], [3.159, 2.646, 18.651], [1.737, 3.388, 16.949], [7.851, 2.791, 16.229], [8.809, 4.914, 15.764], [8.685, 0.112, 17.31], [4.425, 5.566, 14.583], [1.295, 5.727, 14.924], [4.43, 7.594, 18.351], [5.613, 7.417, 14.461], [9.012, 6.004, 17.856], [2.188, 7.368, 16.526], [0.255, 0.066, 14.809], [2.354, 6.285, 12.614], [8.31, 7.261, 13.542], [3.793, 0.581, 15.398], [0.599, 4.242, 18.696], [10.26, 1.765, 12.778], [10.092, 7.397, 16.257]]}, "structure_after_r2SCAN": {"cell_angstrom": [10.5, 10.5, 30.0], "elements": "O O O O Si O O Si Si Si O O Si O O O O Si Si O O O O O Si Si O Si O O O O O Si Si Si O Si Si Si Si O O O O O O Si O O O O O O O O O O Si Si Si O O Si O O Si O O O Si O O O Hf O O Hf O O O Hf O O Hf O Hf Hf O O O O Hf Hf Hf O O O Hf Hf O O O O O O O Hf Hf Hf Hf O O Hf Hf O O O O Hf O O Hf Hf O Hf O Hf O O O Hf O O O O O O Hf O O O O O Pr O O Gd Pr O O O O O Gd Pr Pr O Pr O Pr O O O", "tags": "01001011111001110110111010011010100000000111001001101010000100000110111021211212122221222112111221122222221111111222111112112112121212122222121111111111111111111111", "positions_angstrom": [[6.782, 2.084, 7.73], [0.28, 7.82, 13.1], [2.41, 1.189, 8.527], [6.141, 0.869, 5.49], [6.593, 0.744, 14.174], [6.708, 7.78, 6.758], [6.872, 7.184, 10.666], [0.06, 2.038, 11.122], [10.431, 5.07, 10.042], [9.382, 8.442, 12.5], [3.141, 4.306, 12.61], [4.824, 8.987, 5.611], [7.979, 6.825, 7.176], [5.038, 2.446, 12.242], [4.585, 6.254, 9.98], [1.055, 5.846, 10.865], [10.348, 5.186, 8.412], [2.494, 0.456, 9.986], [8.388, 7.153, 10.088], [9.706, 1.882, 8.132], [1.489, 1.294, 10.936], [9.257, 10.026, 12.788], [8.955, 5.681, 10.444], [5.014, 4.557, 7.927], [5.236, 1.041, 11.444], [10.426, 5.354, 6.796], [1.465, 5.712, 6.344], [3.945, 5.269, 15.72], [2.108, 9.416, 9.604], [2.702, 5.34, 8.622], [10.474, 3.498, 10.5], [10.083, 3.88, 6.24], [3.176, 3.881, 15.481], [9.359, 0.531, 8.966], [7.016, 2.098, 6.117], [4.957, 0.007, 6.218], [5.346, 5.989, 5.668], [6.513, 0.741, 8.587], [1.21, 9.049, 8.25], [5.143, 7.518, 6.278], [9.977, 2.309, 6.586], [9.22, 8.285, 10.901], [1.651, 2.035, 16.679], [3.13, 6.121, 16.944], [9.336, 6.486, 6.301], [7.905, 10.429, 8.605], [3.849, 0.41, 10.895], [2.366, 6.455, 7.495], [0.948, 1.643, 6.251], [5.89, 0.229, 12.739], [6.172, 1.112, 10.136], [7.331, 5.355, 7.366], [8.051, 1.478, 14.028], [8.602, 1.874, 5.777], [4.125, 3.657, 10.239], [1.222, 7.476, 8.04], [6.362, 3.542, 5.717], [3.753, 7.246, 7.141], [2.174, 0.802, 6.931], [5.52, 6.549, 11.267], [5.979, 4.816, 6.646], [10.334, 9.829, 8.525], [5.356, 10.391, 7.816], [4.13, 4.898, 9.243], [1.809, 9.721, 6.903], [4.701, 7.528, 12.244], [4.454, 3.91, 11.835], [3.577, 0.885, 6.11], [9.45, 1.032, 10.484], [5.66, 5.04, 11.952], [9.535, 0.868, 13.6], [8.545, 7.534, 8.496], [7.138, 6.851, 22.524], [-0.11, 2.279, 18.71], [1.886, 7.97, 22.821], [1.575, 5.28, 20.643], [9.077, 8.056, 20.694], [8.888, 2.718, 22.822], [6.646, 11.033, 19.504], [7.136, 9.377, 22.332], [7.36, 8.673, 18.424], [3.636, 5.386, 23.921], [3.628, 4.13, 22.338], [5.387, 9.342, 24.284], [1.886, 2.721, 22.822], [3.897, 6.355, 19.68], [5.389, 7.968, 22.816], [3.636, 10.635, 23.919], [1.889, 6.536, 24.351], [9.064, 5.385, 20.388], [3.493, 9.472, 15.21], [0.134, 9.376, 22.335], [7.412, 9.317, 20.243], [2.344, 1.52, 18.575], [0.175, 6.605, 20.213], [5.39, 6.534, 24.344], [0.135, 4.127, 22.34], [0.819, 10.46, 17.953], [3.398, 4.456, 20.215], [5.388, 2.719, 22.821], [8.888, 4.091, 24.292], [1.884, 9.343, 24.29], [5.387, 1.283, 24.347], [1.888, 1.285, 24.348], [3.636, 1.604, 22.529], [7.136, 4.127, 22.337], [1.702, 8.021, 20.742], [9.707, 6.771, 14.687], [7.174, 4.49, 20.166], [8.269, 1.629, 19.136], [3.609, 8.523, 20.132], [3.915, 1.01, 17.53], [2.432, 10.327, 19.879], [0.137, 10.632, 23.92], [7.138, 10.631, 23.918], [8.888, 1.281, 24.349], [5.516, 8.417, 20.693], [5.753, 1.818, 15.089], [5.793, 7.759, 16.486], [-0.279, 1.317, 16.686], [9.185, 10.534, 20.013], [7.138, 1.602, 22.53], [0.47, 9.612, 19.824], [5.024, 6.622, 17.889], [8.886, 9.34, 24.287], [0.135, 3.735, 20.091], [5.37, 5.029, 16.517], [7.139, 5.385, 23.917], [6.642, 5.972, 18.936], [8.886, 6.534, 24.346], [9.811, 3.164, 16.097], [0.138, 5.383, 23.924], [1.867, 2.706, 20.678], [5.386, 4.094, 24.289], [6.63, 9.891, 15.022], [0.138, 1.6, 22.529], [0.139, 6.849, 22.531], [1.886, 4.094, 24.294], [8.889, 7.968, 22.818], [3.628, 9.379, 22.335], [8.775, 2.882, 20.713], [3.636, 6.853, 22.53], [7.49, 3.424, 18.494], [0.287, 7.953, 18.683], [5.854, 10.053, 17.252], [5.325, 3.682, 20.523], [2.755, 3.577, 18.536], [1.22, 4.327, 16.682], [7.479, 3.508, 16.136], [8.476, 5.648, 15.814], [8.248, 1.128, 17.181], [3.999, 6.345, 14.527], [1.043, 6.001, 14.996], [3.958, 8.533, 18.206], [5.227, 8.225, 14.334], [8.638, 6.914, 17.764], [1.9, 8.215, 16.491], [-0.055, 0.538, 14.89], [2.275, 6.403, 12.672], [8.306, 7.603, 13.401], [3.398, 1.496, 15.27], [0.158, 5.215, 18.53], [10.248, 2.022, 12.716], [9.997, 8.021, 16.1]]}, "notes_on_the_results": {"known_limit": "Where our DFT code holds a lanthanide's 4f shell in the core, it uses pslibrary's PAW files with an added f projector. That projector was set by agreement with VASP, so a repeat in VASP isn't wholly independent. "}, "run_times": ["melt and quench of 2 cells with the learned potential PET-MAD, 64 runs (164 atoms): 1,934 to 5,823 s each on 4 vCPUs (AMD EPYC, Intel Xeon).", "r²SCAN relaxation in VASP, 128 runs (164 atoms): 898 to 4,539 s each on 16 vCPUs (AMD EPYC, Intel Xeon).", "HSE06 single point in VASP, 4 runs (164 atoms): 1,324 to 2,390 s each on 16 vCPUs (AMD EPYC, Intel Xeon)."]}